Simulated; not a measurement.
{"formula": "Cs3Tl2Cl9", "space_group": "R-3c", "property": "refractive index and optical absorption", "method": {"name": "r²SCAN+rVV10 by independent particles, moved to HSE06's gap, without excitons, local fields, phonons or spin–orbit coupling", "program": "dft", "known_error": "In our tests on 54 crystals with direct gaps over 1.2 eV, it missed the refractive index measured below the gap by 3% on average, while Abbe numbers were about a quarter too high, and absorption near the edge was often only half the measured."}, "notes": ["If p, d or f levels of Tl form a band edge, spin–orbit coupling mixes them, which can brighten a weak or forbidden transition, though not one that parity forbids.", "The onsets share the error of HSE06's gap. In our tests on 150 semiconductors to which it gave 1 to 4 eV, HSE06 missed the measured gap by 0.3 eV on average, and was up to about 1 eV too narrow in ionic ones.", "The remaining notes are on the crystal's structure and ground state.", "The gap of a halide in r²SCAN+rVV10 is typically 25 to 35% too narrow, by our tests."], "structure": {"cell": {"a": 12.75, "c": 18.102}, "sites": [["Cs", "18e", 0.3384, 0, 0.25], ["Tl", "12c", 0, 0, 0.1474], ["Cl", "18e", 0.8422, 0, 0.25], ["Cl", "36f", 0.0036, 0.1783, 0.4134]], "relaxed_in": "r²SCAN+rVV10", "starting_structure": "a measured one from the Crystallography Open Database"}, "values": {"refractive_index_at_long_wavelengths": 1.85, "electronic_permittivity": 3.42, "refractive_index_at_589_nm": 1.91, "refractive_index_at_589_nm_by_polarisation": {"across c": 1.93, "along c": 1.87}, "birefringence_at_long_wavelengths": 0.043, "birefringence_at_589_nm": 0.057, "abbe_number": 18, "onset_of_direct_absorption_at_1_per_μm_eV": 3.54, "onset_above_band_gap_eV": 0.16, "onset_of_direct_absorption_at_10_per_μm_eV": 3.72, "direct_absorption_at_589_nm_per_μm": 0, "efficiency_of_an_ideal_solar_cell_0.5_μm_thick_by_direct_absorption_percent": 1.1}, "ground_state": {"method": "r²SCAN+rVV10", "program": "dft", "energy_above_hull_meV_per_atom": 0, "magnetic_order": "none"}, "notes_on_the_results": {"notes": ["Every transition is moved up by 0.80 eV, which makes the least direct gap 3.40 eV, as in HSE06. The band gap in HSE06 is 3.38 eV, and without phonons nothing is absorbed between the two.", "The transition across r²SCAN+rVV10's least direct gap, at Γ, is forbidden or nearly so: its Kane energy 2|p|²/m is under 0.01 eV. The first transition at that point whose mean Kane energy is 1 eV or more lies 0.12 eV higher.", "The polarisations' onsets lie close together: their spread, from where one reaches 1 per μm to where all do, is 0.03 eV.", "Up to 10 eV, the mean ε₂, smoothed, has peaks of 1.8 at 3.9 eV, 5.7 at 6.0 eV and 4.1 at 9.4 eV."]}, "run_times": {"this_property": ["HSE06 single point with band energies (28 atoms, 3×3×3 k-mesh, bands at 4 k-points): 51 s on 32 vCPUs (AMD EPYC).", "r²SCAN+rVV10 single point with independent-particle optics, 2 runs (28 atoms, 3×3×3 k-mesh): 20 s (1 k-point for the optics, 62 empty bands) and 5.2 min (148 empty bands) on 16 vCPUs (AMD EPYC).", "Together these used 1.9 vCPU-hours."]}}